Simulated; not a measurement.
{"formula": "Cu2CdGeS4", "space_group": "Pmn2_1", "property": "each d shell's own U and V, and the gap and moments with them", "method": {"name": "linear response for U and V in r²SCAN, starting from the crystal as relaxed in r²SCAN", "program": "dft", "settings": {"element": "Cu"}, "run_in": "r²SCAN+U+V", "as_run": ["Linear response in the DFT code, in r²SCAN, gives this crystal no U. Cu has a full d shell, with every orbital at least 97% filled, and a full shell barely responds to a shift of its levels, so that a U from it would mean nothing."], "in_general": "U, the repulsion within a d shell, and V, that with the ligands' p shells, come from their occupations' response to shifted levels, self-consistently in r²SCAN, on the ground state's structure and magnetic order. A U belongs to its functional and orbitals, here the 2+ ions'. Gaps missed measured ones by 0.4 eV on average in chlorides, bromides and chalcogenides, and 1 in oxides. MnF₂'s is over 3 eV too narrow. The DFT code calculates the states, their responses and each U and V. Our own scripts take means, gaps and orbitals' shares from its outputs, and the middle of any V that it gives only as a range."}, "structure": {"cell": {"a": 7.698, "b": 6.536, "c": 6.293}, "sites": [["Cu", "4b", 0.2494, 0.172, 0], ["Cd", "2a", 0, 0.3423, 0.498], ["Ge", "2a", 0, 0.6776, 0.9958], ["S", "2a", 0, 0.3451, 0.9027], ["S", "2a", 0, 0.7047, 0.3523], ["S", "4b", 0.2304, 0.8449, 0.863]], "relaxed_in": "r²SCAN", "starting_structure": "a measured one from the Crystallography Open Database"}, "values": {"mean_U_by_linear_response_in_r²SCAN_in_eV": null, "mean_V_to_the_ligands_by_linear_response_in_r²SCAN_in_eV": null, "band_gap_by_r²SCAN+U+V_in_eV": null, "band_gap_by_r²SCAN+U_with_its_own_U_and_no_V_in_eV": null, "largest_moment_of_an_atom_by_r²SCAN+U+V_in_μB": null}, "notes_on_the_results": {"notes": ["Linear response in the DFT code, in r²SCAN, gives this crystal no U. Cu has a full d shell, with every orbital at least 97% filled, and a full shell barely responds to a shift of its levels, so that a U from it would mean nothing."]}, "run_times": {"this_calculation": ["r²SCAN+U+V ground state (16 atoms, 2×2×2 k-mesh): 8 s on 16 vCPUs (Intel Xeon)."]}}